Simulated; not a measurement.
{"material": "Ta on H-terminated diamond(111)", "family": "contacts to diamond", "design": {"semiconductor": "diamond", "face": "(111)", "contact": "Ta", "termination": "H"}, "name": "Ta on H-terminated diamond(111)", "semiconductor": "diamond", "semiconductor_face": "(111)", "contact": "Ta", "contact_structure": "bcc", "contact_space_group": "Im-3m", "spin": "none, so any magnetic order is left out", "terminating_element": "H", "segregated_element": null, "method": "Periodic cells of alternating semiconductor and contact, each with two interfaces and its own orientation of the contact, which takes the strain. The learned potential PET-MAD chose each cell's endings and arrangement. Our DFT code then relaxed all but the semiconductor's middle in r²SCAN (PAW, 480 eV). A barrier joins r²SCAN's Fermi level to the bulk's HSE06 band edges through the electrostatic potential in that middle, with spin–orbit coupling in the valence edge. It and the interface energy are means of the cell's two interfaces. The interface energy is against the bulk semiconductor and the strained contact, whose strain energy is the learned potential's, at the chemical potentials given, which are in the middle of any range that is left free, and against the pure element for any added atoms. That with no reservoir has each cell at the potentials that favour it least, of those that the two crystals allow. A relaxation has settled once its forces are under 0.12 eV/Å and the next step promises under 0.03 eV, or once they are under 0.35 eV/Å and two steps have gained under 0.03 eV.", "check_against_measurements": {"summary": "This method failed its comparison with measurements on such contacts. Against published hole barriers of 38 contacts on bare or terminated diamond, it was 0.62 eV off (root mean square), and 0.31 eV too high on average. The difference between two contacts or terminations was 0.66 eV off, which ties with the 0.67 eV of predicting none. Compounds and interface energies are unchecked. That comparison came before terminated faces were made to keep their order, and a rerun of most of those cases was no better. The calculated gap is 5.30 eV, against a measured 5.47 (as quoted by Baumann and Nemanich, Journal of Applied Physics 83, 2072, 1998). So these values are this method's, and aren't known to be a real contact's.", "properties": {}}, "notes": ["every interface is clean and at 0 K; the search lets the outer 3 to 4 Å of each crystal mix, which for a reactive metal can take up most or all of the contact, as that may be only 11 Å thick", "the search is short and can miss the lowest arrangement, and the barriers have no image lowering or band bending", "the k-mesh is shifted to leave out the zone's centre, so states at a band's very edge aren't sampled; a negative barrier means that the Fermi level lies in the band, and its size is rough", "VASP supplied the band edges' small steps from the k-mesh to the true extrema, and the spin–orbit shift", "each face has one terminating atom for each of its outer atoms, and the search favoured arrangements that keep that layer on it under the contact"], "caution": "Some of these results are doubtful; see the notes after them.", "electron_barrier_eV": 4.77, "hole_barrier_eV": 0.53, "hse06_band_gap_eV": 5.3, "interface_energy_J_per_m2": 1.56, "interface_energy_with_no_reservoir_J_per_m2": 1.56, "values_are": "means over the cells", "cells_without_a_result": 0, "barrier_standard_error_eV": 0.08, "barrier_standard_error_is": "from the 0.14 eV by which such a contact's cells usually scatter", "chemical_potentials_against_the_elements_eV": {"C": 0.0, "Ta": 0.0}, "cells": [{"contact_face": "(110)", "contact_strains_percent": [6.3, 0.3], "area_angstrom2": 49.4, "formula": "C180H18Ta36", "electron_barrier_eV": 4.75, "hole_barrier_eV": 0.54, "interface_energy_J_per_m2": 1.61, "k_mesh": [4, 4, 1], "largest_force_eV_per_angstrom": 0.224, "relaxation_settled": true, "thickest_mixed_layer_angstrom": 0.0, "contact_atoms": 36, "contact_atoms_over_3.6_angstrom_from_the_semiconductors": 36, "structure_from_the_learned_potential": {"lattice_angstrom": [[-1.259, 6.541, 0.0], [-7.553, 0.0, 0.0], [2.714, -3.164, 38.794]], "species": ["Ta", "Ta", "Ta", "Ta", "Ta", "Ta", "Ta", "Ta", "Ta", "Ta", "Ta", "Ta", "H", "H", "H", "H", "H", "H", "H", "H", "H", "C", "C", "C", "C", "C", "C", "C", "C", "C", "C", "C", "C", "C", "C", "C", "C", "C", "C", "C", "C", "C", "C", "C", "C", "C", "C", "C", "C", "C", "C", "C", "C", "C", "C", "C", "C", "C", "C", "C", "C", "C", "C", "C", "C", "C", "C", "C", "C", "C", "C", "C", "C", "C", "C", "C", "C", "C", "C", "C", "C", "C", "C", "C", "C", "C", "C", "C", "C", "C", "C", "C", "C", "C", "C", "C", "C", "C", "C", "C", "C", "C", "C", "C", "C", "C", "C", "C", "C", "C", "C", "C", "C", "C", "C", "C", "C", "C", "C", "C", "C", "C", "C", "C", "C", "C", "C", "C", "C", "C", "C", "C", "C", "C", "C", "C", "C", "C", "C", "C", "C", "C", "C", "C", "C", "C", "C", "C", "C", "C", "C", "C", "C", "C", "C", "C", "C", "C", "C", "C", "C", "C", "C", "C", "C", "C", "C", "C", "C", "C", "C", "C", "C", "C", "C", "C", "C", "C", "C", "C", "C", "C", "C", "C", "C", "C", "C", "C", "C", "C", "C", "C", "C", "C", "C", "C", "C", "C", "C", "C", "C", "H", "H", "H", "H", "H", "H", "H", "H", "H", "Ta", "Ta", "Ta", "Ta", "Ta", "Ta", "Ta", "Ta", "Ta", "Ta", "Ta", "Ta", "Ta", "Ta", "Ta", "Ta", "Ta", "Ta", "Ta", "Ta", "Ta", "Ta", "Ta", "Ta"], "cartesian_positions_angstrom": [[-4.448, 5.53, -16.955], [-3.819, 2.26, -16.955], [-1.091, 1.17, -16.953], [-1.72, 4.44, -16.953], [-5.917, 0.08, -16.953], [-6.546, 3.349, -16.953], [-4.125, 3.896, -14.822], [-3.496, 0.622, -14.823], [-2.024, 6.077, -14.818], [-1.394, 2.803, -14.815], [-6.854, 4.982, -14.818], [-6.224, 1.714, -14.815], [-7.56, 4.356, -11.609], [-6.293, 2.187, -11.614], [-5.035, 0.002, -11.614], [-1.263, 2.186, -11.613], [-5.04, 4.355, -11.615], [-7.537, -0.001, -11.611], [-2.535, 4.371, -11.611], [-3.769, 2.175, -11.611], [-2.51, -0.005, -11.61], [-7.549, 4.365, -10.506], [-6.29, 2.182, -10.51], [-5.034, 0.001, -10.512], [-1.259, 2.18, -10.509], [-0.003, -0.0, -10.508], [-3.775, 2.18, -10.51], [-2.516, 4.359, -10.51], [-5.033, 4.359, -10.512], [-2.517, -0.004, -10.508], [-1.258, 5.087, -10.023], [-6.295, 0.726, -10.026], [-7.551, 2.907, -10.027], [-6.288, 5.088, -10.025], [-1.261, 0.727, -10.022], [-5.031, 2.907, -10.021], [-2.517, 2.906, -10.023], [-3.774, 0.727, -10.025], [-3.774, 5.083, -10.026], [-1.262, 5.082, -8.477], [-6.294, 0.723, -8.478], [-6.292, 5.087, -8.481], [-2.517, 2.905, -8.479], [-7.555, 2.911, -8.477], [-1.261, 0.726, -8.478], [-3.773, 0.725, -8.479], [-5.032, 2.905, -8.476], [-3.776, 5.09, -8.478], [-7.554, 1.453, -7.97], [-1.263, 3.631, -7.962], [-7.554, 5.809, -7.965], [-2.516, 5.815, -7.966], [-3.773, 3.634, -7.97], [-5.034, 1.449, -7.966], [-2.516, 1.454, -7.962], [-6.291, 3.633, -7.966], [-5.037, 5.814, -7.964], [-3.776, 3.632, -6.427], [-1.26, 3.631, -6.421], [-2.516, 5.816, -6.424], [-5.033, 5.814, -6.424], [-7.552, 1.454, -6.426], [-5.033, 1.452, -6.424], [-7.552, 5.812, -6.419], [-2.518, 1.455, -6.42], [-6.292, 3.636, -6.422], [-2.518, 4.361, -5.912], [-6.293, 2.18, -5.908], [-6.29, 6.54, -5.908], [-7.555, 4.356, -5.904], [0.0, 0.001, -5.91], [-1.257, 2.178, -5.908], [-3.775, 6.541, -5.909], [-5.031, 4.362, -5.908], [-3.777, 2.181, -5.907], [-2.518, 4.365, -4.373], [-6.295, 2.183, -4.367], [-8.808, 6.542, -4.37], [-7.55, 4.36, -4.367], [-6.297, 6.541, -4.37], [-1.259, 2.18, -4.37], [-2.518, 0.003, -4.371], [-5.032, 4.359, -4.368], [-3.773, 2.18, -4.372], [-5.03, 2.904, -3.853], [-6.292, 5.088, -3.856], [-6.292, 0.728, -3.852], [-2.518, 2.91, -3.857], [-3.775, 5.09, -3.852], [-3.78, 0.728, -3.856], [-7.556, 2.908, -3.852], [-1.256, 5.087, -3.855], [-1.257, 0.726, -3.855], [-5.036, 2.907, -2.313], [-6.294, 5.088, -2.313], [-6.294, 0.727, -2.313], [-2.518, 2.907, -2.313], [-3.777, 5.088, -2.313], [-3.777, 0.727, -2.313], [-7.553, 2.907, -2.313], [-1.259, 5.088, -2.313], [-1.259, 0.727, -2.313], [-3.777, 3.634, -1.799], [-5.036, 5.814, -1.799], [-5.036, 1.454, -1.799], [-1.259, 3.634, -1.799], [-2.518, 5.814, -1.799], [-2.518, 1.454, -1.799], [-6.294, 3.634, -1.799], [-7.553, 5.814, -1.799], [-7.553, 1.454, -1.799], [-3.777, 3.634, -0.257], [-5.036, 5.814, -0.257], [-5.036, 1.454, -0.257], [-1.259, 3.634, -0.257], [-2.518, 5.814, -0.257], [-2.518, 1.454, -0.257], [-6.294, 3.634, -0.257], [-7.553, 5.814, -0.257], [-7.553, 1.454, -0.257], [-2.518, 4.361, 0.257], [-3.777, 6.541, 0.257], [-3.777, 2.18, 0.257], [-7.553, 4.361, 0.257], [-1.259, 6.541, 0.257], [-1.259, 2.18, 0.257], [-5.036, 4.361, 0.257], [-6.294, 6.541, 0.257], [-6.294, 2.18, 0.257], [-2.518, 4.361, 1.799], [-3.777, 6.541, 1.799], [-3.777, 2.18, 1.799], [-7.553, 4.361, 1.799], [-1.259, 6.541, 1.799], [-1.259, 2.18, 1.799], [-5.036, 4.361, 1.799], [-6.294, 6.541, 1.799], [-6.294, 2.18, 1.799], [-1.259, 5.088, 2.313], [-1.259, 0.727, 2.313], [-2.518, 2.907, 2.313], [-6.294, 5.088, 2.313], [-6.294, 0.727, 2.313], [-7.553, 2.907, 2.313], [-3.777, 5.088, 2.313], [-3.777, 0.727, 2.313], [-5.036, 2.907, 2.313], [-1.26, 5.086, 3.855], [-1.258, 0.726, 3.854], [-2.518, 2.908, 3.853], [-6.297, 5.09, 3.853], [-6.295, 0.729, 3.854], [-7.55, 2.907, 3.855], [-3.777, 5.089, 3.857], [-3.778, 0.726, 3.855], [-5.037, 2.908, 3.855], [-2.516, 5.814, 4.368], [-1.258, 3.631, 4.364], [-6.294, 3.638, 4.368], [-3.776, 3.633, 4.366], [-7.555, 5.816, 4.364], [-2.518, 1.454, 4.365], [-5.039, 5.814, 4.366], [-5.036, 1.455, 4.366], [-7.554, 1.454, 4.367], [-2.519, 5.814, 5.906], [-5.038, 5.813, 5.906], [-7.556, 5.813, 5.904], [-1.259, 3.634, 5.904], [-6.294, 3.633, 5.908], [-2.52, 1.451, 5.905], [-3.774, 3.632, 5.905], [-7.556, 1.454, 5.906], [-5.037, 1.453, 5.903], [-2.517, 4.362, 6.415], [-7.555, -0.0, 6.416], [-6.297, 6.541, 6.418], [-2.519, -0.003, 6.418], [-3.78, 2.178, 6.417], [-7.554, 4.36, 6.419], [-6.295, 2.178, 6.418], [-1.262, 2.18, 6.416], [-5.032, 4.359, 6.418], [-1.26, 2.182, 7.964], [-2.518, 4.365, 7.963], [-7.555, -0.001, 7.964], [-3.778, 2.182, 7.965], [-7.551, 4.359, 7.966], [-2.517, 0.001, 7.965], [-6.292, 6.539, 7.967], [-6.297, 2.177, 7.966], [-5.035, 4.359, 7.965], [-1.259, 0.728, 8.449], [-1.258, 5.087, 8.446], [-2.519, 2.911, 8.444], [-6.292, 5.086, 8.45], [-5.039, 2.906, 8.446], [-7.554, 2.906, 8.45], [-3.776, 0.727, 8.446], [-6.295, 0.724, 8.444], [-3.778, 5.089, 8.447], [-1.26, 0.73, 9.551], [-6.293, 5.092, 9.552], [-1.26, 5.095, 9.548], [-2.522, 2.912, 9.547], [-5.041, 2.905, 9.548], [-7.557, 2.909, 9.552], [-3.785, 5.091, 9.549], [-3.781, 0.724, 9.549], [-6.297, 0.731, 9.547], [-3.821, 0.181, 12.781], [-4.448, 3.453, 12.783], [-6.544, 1.274, 12.782], [-7.173, 4.544, 12.784], [-1.72, 2.362, 12.786], [-2.351, 5.633, 12.788], [-4.144, 1.82, 14.922], [-4.774, 5.091, 14.923], [-7.501, 6.181, 14.923], [-6.872, 2.91, 14.924], [-2.046, 4.0, 14.924], [-1.417, 0.73, 14.924], [-4.464, 3.456, 17.241], [-7.191, 4.547, 17.241], [-2.366, 5.637, 17.241], [-3.834, 0.186, 17.241], [-6.561, 1.276, 17.241], [-1.736, 2.366, 17.241], [-4.776, 5.092, 19.522], [-7.503, 6.182, 19.522], [-1.418, 0.731, 19.521], [-4.147, 1.822, 19.522], [-6.874, 2.912, 19.522], [-2.049, 4.002, 19.521]]}, "structure_relaxed_in_r2scan": {"lattice_angstrom": [[-1.259, 6.541, 0.0], [-7.553, 0.0, 0.0], [2.712, -3.165, 38.704]], "species": ["Ta", "Ta", "Ta", "Ta", "Ta", "Ta", "Ta", "Ta", "Ta", "Ta", "Ta", "Ta", "H", "H", "H", "H", "H", "H", "H", "H", "H", "C", "C", "C", "C", "C", "C", "C", "C", "C", "C", "C", "C", "C", "C", "C", "C", "C", "C", "C", "C", "C", "C", "C", "C", "C", "C", "C", "C", "C", "C", "C", "C", "C", "C", "C", "C", "C", "C", "C", "C", "C", "C", "C", "C", "C", "C", "C", "C", "C", "C", "C", "C", "C", "C", "C", "C", "C", "C", "C", "C", "C", "C", "C", "C", "C", "C", "C", "C", "C", "C", "C", "C", "C", "C", "C", "C", "C", "C", "C", "C", "C", "C", "C", "C", "C", "C", "C", "C", "C", "C", "C", "C", "C", "C", "C", "C", "C", "C", "C", "C", "C", "C", "C", "C", "C", "C", "C", "C", "C", "C", "C", "C", "C", "C", "C", "C", "C", "C", "C", "C", "C", "C", "C", "C", "C", "C", "C", "C", "C", "C", "C", "C", "C", "C", "C", "C", "C", "C", "C", "C", "C", "C", "C", "C", "C", "C", "C", "C", "C", "C", "C", "C", "C", "C", "C", "C", "C", "C", "C", "C", "C", "C", "C", "C", "C", "C", "C", "C", "C", "C", "C", "C", "C", "C", "C", "C", "C", "C", "C", "C", "H", "H", "H", "H", "H", "H", "H", "H", "H", "Ta", "Ta", "Ta", "Ta", "Ta", "Ta", "Ta", "Ta", "Ta", "Ta", "Ta", "Ta", "Ta", "Ta", "Ta", "Ta", "Ta", "Ta", "Ta", "Ta", "Ta", "Ta", "Ta", "Ta"], "cartesian_positions_angstrom": [[-4.441, 5.53, -16.952], [-3.811, 2.259, -16.951], [-1.084, 1.169, -16.952], [-1.714, 4.44, -16.951], [-5.91, 0.078, -16.951], [-6.539, 3.349, -16.952], [-4.128, 3.896, -14.824], [-3.498, 0.622, -14.824], [-2.026, 6.078, -14.822], [-1.397, 2.803, -14.823], [-6.856, 4.983, -14.822], [-6.227, 1.715, -14.822], [-7.554, 4.358, -11.615], [-6.304, 2.184, -11.614], [-5.035, 0.004, -11.619], [-1.257, 2.175, -11.618], [-5.031, 4.361, -11.617], [-7.553, 0.001, -11.619], [-2.521, 4.358, -11.615], [-3.78, 2.177, -11.618], [-2.522, -0.004, -11.618], [-7.556, 4.362, -10.51], [-6.298, 2.18, -10.509], [-5.036, 0.001, -10.514], [-1.262, 2.179, -10.513], [0.001, 0.0, -10.513], [-3.78, 2.176, -10.514], [-2.519, 4.359, -10.511], [-5.037, 4.357, -10.511], [-2.517, -0.0, -10.512], [-1.262, 5.09, -10.027], [-6.294, 0.726, -10.026], [-7.558, 2.908, -10.029], [-6.296, 5.089, -10.027], [-1.257, 0.726, -10.029], [-5.036, 2.903, -10.025], [-2.522, 2.905, -10.032], [-3.778, 0.724, -10.028], [-3.778, 5.086, -10.03], [-1.259, 5.084, -8.477], [-6.292, 0.724, -8.475], [-6.298, 5.083, -8.477], [-2.516, 2.907, -8.482], [-7.556, 2.902, -8.477], [-1.257, 0.726, -8.477], [-3.778, 0.727, -8.478], [-5.038, 2.907, -8.475], [-3.78, 5.088, -8.479], [-7.551, 1.45, -7.965], [-1.259, 3.632, -7.962], [-7.555, 5.812, -7.964], [-2.52, 5.812, -7.966], [-3.777, 3.634, -7.968], [-5.036, 1.454, -7.966], [-2.518, 1.453, -7.966], [-6.298, 3.63, -7.965], [-5.04, 5.814, -7.969], [-3.781, 3.638, -6.423], [-1.258, 3.631, -6.421], [-2.517, 5.814, -6.421], [-5.038, 5.816, -6.427], [-7.551, 1.451, -6.423], [-5.037, 1.455, -6.423], [-7.553, 5.814, -6.422], [-2.519, 1.455, -6.423], [-6.299, 3.631, -6.423], [-2.518, 4.359, -5.911], [-6.296, 2.18, -5.91], [-6.295, 6.542, -5.912], [-7.554, 4.361, -5.909], [0.001, -0.001, -5.911], [-1.257, 2.176, -5.908], [-3.779, 6.542, -5.912], [-5.043, 4.363, -5.912], [-3.778, 2.182, -5.912], [-2.516, 4.361, -4.367], [-6.294, 2.185, -4.369], [-8.813, 6.543, -4.371], [-7.55, 4.361, -4.366], [-6.297, 6.544, -4.369], [-1.258, 2.179, -4.365], [-2.519, 0.003, -4.367], [-5.034, 4.362, -4.369], [-3.773, 2.182, -4.369], [-5.034, 2.908, -3.855], [-6.292, 5.089, -3.854], [-6.298, 0.732, -3.854], [-2.514, 2.907, -3.852], [-3.776, 5.09, -3.854], [-3.778, 0.728, -3.853], [-7.553, 2.907, -3.853], [-1.256, 5.09, -3.854], [-1.258, 0.726, -3.854], [-5.036, 2.907, -2.313], [-6.294, 5.088, -2.313], [-6.294, 0.727, -2.313], [-2.518, 2.907, -2.313], [-3.777, 5.088, -2.313], [-3.777, 0.727, -2.313], [-7.553, 2.907, -2.313], [-1.259, 5.088, -2.313], [-1.259, 0.727, -2.313], [-3.777, 3.634, -1.799], [-5.036, 5.814, -1.799], [-5.036, 1.454, -1.799], [-1.259, 3.634, -1.799], [-2.518, 5.814, -1.799], [-2.518, 1.454, -1.799], [-6.294, 3.634, -1.799], [-7.553, 5.814, -1.799], [-7.553, 1.454, -1.799], [-3.777, 3.634, -0.257], [-5.036, 5.814, -0.257], [-5.036, 1.454, -0.257], [-1.259, 3.634, -0.257], [-2.518, 5.814, -0.257], [-2.518, 1.454, -0.257], [-6.294, 3.634, -0.257], [-7.553, 5.814, -0.257], [-7.553, 1.454, -0.257], [-2.518, 4.361, 0.257], [-3.777, 6.541, 0.257], [-3.777, 2.18, 0.257], [-7.553, 4.361, 0.257], [-1.259, 6.541, 0.257], [-1.259, 2.18, 0.257], [-5.036, 4.361, 0.257], [-6.294, 6.541, 0.257], [-6.294, 2.18, 0.257], [-2.518, 4.361, 1.799], [-3.777, 6.541, 1.799], [-3.777, 2.18, 1.799], [-7.553, 4.361, 1.799], [-1.259, 6.541, 1.799], [-1.259, 2.18, 1.799], [-5.036, 4.361, 1.799], [-6.294, 6.541, 1.799], [-6.294, 2.18, 1.799], [-1.259, 5.088, 2.313], [-1.259, 0.727, 2.313], [-2.518, 2.907, 2.313], [-6.294, 5.088, 2.313], [-6.294, 0.727, 2.313], [-7.553, 2.907, 2.313], [-3.777, 5.088, 2.313], [-3.777, 0.727, 2.313], [-5.036, 2.907, 2.313], [-1.258, 5.085, 3.855], [-1.258, 0.724, 3.856], [-2.52, 2.905, 3.855], [-6.295, 5.083, 3.855], [-6.294, 0.724, 3.854], [-7.555, 2.904, 3.854], [-3.776, 5.085, 3.853], [-3.776, 0.725, 3.853], [-5.038, 2.906, 3.855], [-2.518, 5.81, 4.367], [-1.26, 3.632, 4.368], [-6.297, 3.63, 4.369], [-3.779, 3.632, 4.367], [-7.553, 5.812, 4.369], [-2.518, 1.451, 4.367], [-5.035, 5.812, 4.366], [-5.035, 1.451, 4.366], [-7.552, 1.451, 4.368], [-2.519, 5.812, 5.912], [-5.036, 5.812, 5.91], [-7.554, 5.814, 5.913], [-1.261, 3.632, 5.912], [-6.295, 3.632, 5.912], [-2.519, 1.452, 5.911], [-3.78, 3.632, 5.911], [-7.553, 1.452, 5.912], [-5.036, 1.45, 5.911], [-2.521, 4.357, 6.426], [-7.554, -0.001, 6.425], [-6.294, 6.538, 6.425], [-2.519, -0.001, 6.426], [-3.778, 2.179, 6.424], [-7.554, 4.36, 6.424], [-6.294, 2.179, 6.425], [-1.26, 2.178, 6.425], [-5.037, 4.359, 6.426], [-1.261, 2.178, 7.974], [-2.52, 4.359, 7.976], [-7.554, -0.004, 7.975], [-3.776, 2.177, 7.975], [-7.556, 4.358, 7.975], [-2.519, -0.002, 7.976], [-6.296, 6.538, 7.976], [-6.293, 2.178, 7.975], [-5.037, 4.358, 7.976], [-1.26, 0.724, 8.458], [-1.261, 5.085, 8.46], [-2.519, 2.905, 8.461], [-6.296, 5.084, 8.458], [-5.034, 2.904, 8.458], [-7.554, 2.903, 8.458], [-3.779, 0.724, 8.46], [-6.297, 0.725, 8.46], [-3.779, 5.085, 8.46], [-1.261, 0.727, 9.563], [-6.298, 5.084, 9.564], [-1.256, 5.082, 9.565], [-2.522, 2.907, 9.566], [-5.035, 2.904, 9.564], [-7.552, 2.904, 9.563], [-3.779, 5.083, 9.565], [-3.778, 0.73, 9.566], [-6.298, 0.718, 9.565], [-3.828, 0.185, 12.813], [-4.456, 3.454, 12.813], [-6.551, 1.274, 12.814], [-7.18, 4.547, 12.814], [-1.728, 2.365, 12.815], [-2.36, 5.634, 12.815], [-4.142, 1.82, 14.943], [-4.772, 5.09, 14.943], [-7.499, 6.181, 14.943], [-6.87, 2.91, 14.943], [-2.044, 4.0, 14.943], [-1.415, 0.729, 14.943], [-4.459, 3.456, 17.25], [-7.186, 4.546, 17.249], [-2.361, 5.636, 17.249], [-3.829, 0.185, 17.249], [-6.557, 1.275, 17.249], [-1.731, 2.365, 17.249], [-4.772, 5.09, 19.447], [-7.5, 6.181, 19.447], [-1.415, 0.729, 19.447], [-4.143, 1.82, 19.447], [-6.87, 2.91, 19.447], [-2.045, 4.0, 19.448]]}}, {"contact_face": "(110)", "contact_strains_percent": [1.6, -6.7], "area_angstrom2": 43.9, "formula": "C160H16Ta36", "electron_barrier_eV": 4.79, "hole_barrier_eV": 0.51, "interface_energy_J_per_m2": 1.51, "rough_electron_barriers_at_the_semiconductors_upper_and_lower_faces_from_the_field_in_its_middle_eV": [4.85, 4.73], "k_mesh": [6, 4, 1], "largest_force_eV_per_angstrom": 0.241, "relaxation_settled": true, "thickest_mixed_layer_angstrom": 0.0, "contact_atoms": 36, "contact_atoms_over_3.6_angstrom_from_the_semiconductors": 36, "structure_from_the_learned_potential": {"lattice_angstrom": [[0.0, 4.361, 0.0], [-10.071, 0.0, 0.0], [-0.232, -1.416, 39.778]], "species": ["Ta", "Ta", "Ta", "Ta", "Ta", "Ta", "Ta", "Ta", "Ta", "Ta", "Ta", "Ta", "H", "H", "H", "H", "H", "H", "H", "H", "C", "C", "C", "C", "C", "C", "C", "C", "C", "C", "C", "C", "C", "C", "C", "C", "C", "C", "C", "C", "C", "C", "C", "C", "C", "C", "C", "C", "C", "C", "C", "C", "C", "C", "C", "C", "C", "C", "C", "C", "C", "C", "C", "C", "C", "C", "C", "C", "C", "C", "C", "C", "C", "C", "C", "C", "C", "C", "C", "C", "C", "C", "C", "C", "C", "C", "C", "C", "C", "C", "C", "C", "C", "C", "C", "C", "C", "C", "C", "C", "C", "C", "C", "C", "C", "C", "C", "C", "C", "C", "C", "C", "C", "C", "C", "C", "C", "C", "C", "C", "C", "C", "C", "C", "C", "C", "C", "C", "C", "C", "C", "C", "C", "C", "C", "C", "C", "C", "C", "C", "C", "C", "C", "C", "C", "C", "C", "C", "C", "C", "C", "C", "C", "C", "C", "C", "C", "C", "C", "C", "C", "C", "C", "C", "C", "C", "C", "C", "C", "C", "C", "C", "C", "C", "C", "C", "C", "C", "C", "C", "H", "H", "H", "H", "H", "H", "H", "H", "Ta", "Ta", "Ta", "Ta", "Ta", "Ta", "Ta", "Ta", "Ta", "Ta", "Ta", "Ta", "Ta", "Ta", "Ta", "Ta", "Ta", "Ta", "Ta", "Ta", "Ta", "Ta", "Ta", "Ta"], "cartesian_positions_angstrom": [[-2.067, 1.058, -17.274], [-5.424, 1.058, -17.274], [-8.781, 1.058, -17.274], [-0.389, 3.239, -17.274], [-3.746, 3.238, -17.274], [-7.103, 3.239, -17.274], [-0.384, 1.06, -15.007], [-3.741, 1.06, -15.007], [-7.098, 1.06, -15.007], [-2.062, 3.241, -15.007], [-5.419, 3.24, -15.008], [-8.776, 3.24, -15.005], [-2.516, 4.359, -11.616], [-6.295, 2.183, -11.616], [-5.036, 4.362, -11.614], [-3.775, 2.18, -11.611], [-1.258, 2.178, -11.609], [0.004, 4.358, -11.614], [-8.814, 2.18, -11.611], [-7.551, 4.36, -11.615], [-2.519, 4.356, -10.514], [-5.035, 4.358, -10.512], [-1.258, 2.18, -10.508], [-6.294, 2.183, -10.513], [-3.776, 2.178, -10.509], [-8.811, 2.183, -10.51], [0.0, 4.361, -10.513], [-7.551, 4.362, -10.514], [-7.552, 2.909, -10.026], [-1.261, 0.725, -10.026], [0.0, 2.908, -10.026], [-2.518, 2.905, -10.024], [-5.034, 2.905, -10.025], [-8.811, 0.728, -10.028], [-3.776, 0.724, -10.025], [-6.292, 0.729, -10.028], [-1.262, 0.726, -8.483], [-2.518, 2.904, -8.481], [-7.553, 2.908, -8.483], [-0.002, 2.903, -8.482], [-5.033, 2.91, -8.482], [-3.778, 0.724, -8.481], [-8.81, 0.726, -8.483], [-6.29, 0.725, -8.484], [-10.072, 1.449, -7.969], [-1.26, 3.632, -7.969], [-3.774, 3.633, -7.967], [-6.294, 3.633, -7.968], [-2.519, 1.451, -7.968], [-5.035, 1.457, -7.97], [-7.548, 1.453, -7.971], [-8.813, 3.633, -7.968], [-10.072, 1.453, -6.424], [-1.26, 3.634, -6.426], [-3.776, 3.635, -6.425], [-6.292, 3.636, -6.425], [-2.52, 1.454, -6.427], [-7.552, 1.453, -6.429], [-8.811, 3.632, -6.425], [-5.034, 1.455, -6.428], [-2.518, 4.362, -5.911], [-1.261, 2.179, -5.911], [-8.81, 2.179, -5.91], [-3.777, 2.182, -5.914], [-10.071, -0.001, -5.911], [-5.034, 4.363, -5.913], [-6.293, 2.182, -5.916], [-7.552, 4.361, -5.912], [-1.258, 2.18, -4.37], [-2.517, 4.362, -4.37], [-8.814, 2.182, -4.368], [-0.001, 0.001, -4.37], [-6.296, 2.183, -4.373], [-3.775, 2.184, -4.372], [-7.555, 0.003, -4.371], [-5.035, 0.004, -4.371], [-3.776, 0.73, -3.856], [-5.035, 2.909, -3.856], [-1.259, 0.727, -3.854], [-2.516, 2.909, -3.855], [-8.814, 0.728, -3.855], [-0.002, 2.908, -3.855], [-6.295, 0.729, -3.855], [-7.556, 2.909, -3.856], [-3.777, 0.727, -2.313], [-5.036, 2.907, -2.313], [-1.259, 0.727, -2.313], [-2.518, 2.907, -2.313], [-8.812, 0.727, -2.313], [0.0, 2.907, -2.313], [-6.294, 0.727, -2.313], [-7.553, 2.907, -2.313], [-2.518, 1.454, -1.799], [-3.777, 3.634, -1.799], [0.0, 1.454, -1.799], [-1.259, 3.634, -1.799], [-7.553, 1.454, -1.799], [-8.812, 3.634, -1.799], [-5.036, 1.454, -1.799], [-6.294, 3.634, -1.799], [-2.518, 1.454, -0.257], [-3.777, 3.634, -0.257], [0.0, 1.454, -0.257], [-1.259, 3.634, -0.257], [-7.553, 1.454, -0.257], [-8.812, 3.634, -0.257], [-5.036, 1.454, -0.257], [-6.294, 3.634, -0.257], [-1.259, 2.18, 0.257], [-2.518, 4.361, 0.257], [-8.812, 2.18, 0.257], [0.0, 4.361, 0.257], [-6.294, 2.18, 0.257], [-7.553, 4.361, 0.257], [-3.777, 2.18, 0.257], [-5.036, 4.361, 0.257], [-1.259, 2.18, 1.799], [-2.518, 4.361, 1.799], [-8.812, 2.18, 1.799], [0.0, 4.361, 1.799], [-6.294, 2.18, 1.799], [-7.553, 4.361, 1.799], [-3.777, 2.18, 1.799], [-5.036, 4.361, 1.799], [0.0, 2.907, 2.313], [-1.259, 0.727, 2.313], [-7.553, 2.907, 2.313], [-8.812, 0.727, 2.313], [-5.036, 2.907, 2.313], [-6.294, 0.727, 2.313], [-2.518, 2.907, 2.313], [-3.777, 0.727, 2.313], [-0.001, 2.908, 3.857], [-1.26, 0.726, 3.855], [-7.555, 2.905, 3.857], [-8.813, 0.725, 3.857], [-5.036, 2.903, 3.856], [-6.294, 0.723, 3.856], [-2.518, 2.907, 3.855], [-3.779, 0.724, 3.855], [-2.52, 1.452, 4.363], [-3.778, 3.632, 4.366], [-1.26, 3.635, 4.366], [-6.295, 3.631, 4.366], [-10.072, 1.453, 4.364], [-5.037, 1.45, 4.367], [-7.553, 1.451, 4.367], [-8.812, 3.633, 4.368], [-2.52, 1.453, 5.905], [-6.295, 3.63, 5.908], [-1.26, 3.633, 5.908], [-10.073, 1.451, 5.906], [-5.037, 1.448, 5.908], [-3.776, 3.632, 5.907], [-7.556, 1.447, 5.909], [-8.815, 3.632, 5.908], [-3.779, 2.178, 6.422], [-6.297, 2.176, 6.418], [-5.036, 4.355, 6.421], [-7.554, 4.354, 6.418], [-2.518, 4.359, 6.421], [-8.814, 2.178, 6.416], [-0.001, 4.36, 6.419], [-1.26, 2.179, 6.418], [-3.778, 2.179, 7.969], [-6.297, 2.178, 7.965], [-5.038, -0.001, 7.968], [-7.556, -0.003, 7.966], [-8.815, 2.177, 7.964], [-0.003, -0.004, 7.966], [-2.52, 4.36, 7.967], [-1.26, 2.178, 7.966], [-5.039, 2.905, 8.448], [-7.557, 2.904, 8.446], [-1.26, 0.724, 8.449], [-6.298, 0.725, 8.448], [-0.001, 2.904, 8.448], [-8.815, 0.724, 8.445], [-2.518, 2.906, 8.451], [-3.779, 0.726, 8.449], [-5.04, 2.904, 9.549], [-7.559, 2.907, 9.546], [-1.258, 0.723, 9.55], [-6.304, 0.726, 9.549], [0.005, 2.909, 9.549], [-8.814, 0.728, 9.545], [-2.512, 2.904, 9.552], [-3.78, 0.725, 9.55], [-3.984, 1.82, 12.996], [-7.342, 1.82, 12.997], [-9.02, 4.0, 12.996], [-2.307, 4.0, 12.995], [-0.628, 1.82, 12.997], [-5.663, 4.0, 12.998], [-2.3, 1.82, 15.26], [-9.014, 1.82, 15.26], [-0.622, 4.0, 15.26], [-5.657, 1.82, 15.261], [-3.979, 4.001, 15.261], [-7.336, 4.0, 15.261], [-9.012, 3.998, 17.678], [-0.62, 1.818, 17.678], [-2.298, 3.998, 17.678], [-3.977, 1.818, 17.678], [-5.655, 3.998, 17.678], [-7.334, 1.818, 17.678], [-0.62, 3.998, 20.088], [-2.298, 1.818, 20.088], [-3.977, 3.998, 20.088], [-5.655, 1.818, 20.088], [-7.334, 3.998, 20.088], [-9.012, 1.818, 20.088]]}, "structure_relaxed_in_r2scan": {"lattice_angstrom": [[0.0, 4.361, 0.0], [-10.071, 0.0, 0.0], [-0.238, -1.42, 39.825]], "species": ["Ta", "Ta", "Ta", "Ta", "Ta", "Ta", "Ta", "Ta", "Ta", "Ta", "Ta", "Ta", "H", "H", "H", "H", "H", "H", "H", "H", "C", "C", "C", "C", "C", "C", "C", "C", "C", "C", "C", "C", "C", "C", "C", "C", "C", "C", "C", "C", "C", "C", "C", "C", "C", "C", "C", "C", "C", "C", "C", "C", "C", "C", "C", "C", "C", "C", "C", "C", "C", "C", "C", "C", "C", "C", "C", "C", "C", "C", "C", "C", "C", "C", "C", "C", "C", "C", "C", "C", "C", "C", "C", "C", "C", "C", "C", "C", "C", "C", "C", "C", "C", "C", "C", "C", "C", "C", "C", "C", "C", "C", "C", "C", "C", "C", "C", "C", "C", "C", "C", "C", "C", "C", "C", "C", "C", "C", "C", "C", "C", "C", "C", "C", "C", "C", "C", "C", "C", "C", "C", "C", "C", "C", "C", "C", "C", "C", "C", "C", "C", "C", "C", "C", "C", "C", "C", "C", "C", "C", "C", "C", "C", "C", "C", "C", "C", "C", "C", "C", "C", "C", "C", "C", "C", "C", "C", "C", "C", "C", "C", "C", "C", "C", "C", "C", "C", "C", "C", "C", "H", "H", "H", "H", "H", "H", "H", "H", "Ta", "Ta", "Ta", "Ta", "Ta", "Ta", "Ta", "Ta", "Ta", "Ta", "Ta", "Ta", "Ta", "Ta", "Ta", "Ta", "Ta", "Ta", "Ta", "Ta", "Ta", "Ta", "Ta", "Ta"], "cartesian_positions_angstrom": [[-2.064, 1.058, -17.289], [-5.421, 1.058, -17.289], [-8.778, 1.058, -17.289], [-0.386, 3.239, -17.289], [-3.743, 3.239, -17.289], [-7.1, 3.239, -17.289], [-0.387, 1.059, -14.972], [-3.744, 1.06, -14.972], [-7.101, 1.059, -14.971], [-2.065, 3.24, -14.973], [-5.423, 3.24, -14.973], [-8.78, 3.239, -14.974], [-2.521, 4.363, -11.614], [-6.295, 2.179, -11.618], [-5.038, 4.356, -11.616], [-3.777, 2.184, -11.616], [-1.255, 2.19, -11.617], [-0.006, 4.363, -11.614], [-8.807, 2.188, -11.617], [-7.558, 4.364, -11.613], [-2.517, 4.364, -10.511], [-5.037, 4.362, -10.512], [-1.26, 2.184, -10.514], [-6.294, 2.18, -10.514], [-3.778, 2.182, -10.512], [-8.811, 2.184, -10.513], [0.0, 4.362, -10.51], [-7.555, 4.362, -10.509], [-7.552, 2.908, -10.026], [-1.257, 0.731, -10.025], [-0.0, 2.908, -10.027], [-2.518, 2.91, -10.028], [-5.038, 2.908, -10.026], [-8.812, 0.731, -10.025], [-3.777, 0.729, -10.025], [-6.295, 0.727, -10.023], [-1.259, 0.729, -8.481], [-2.518, 2.91, -8.484], [-7.554, 2.906, -8.481], [0.002, 2.909, -8.481], [-5.036, 2.906, -8.48], [-3.777, 0.729, -8.481], [-8.812, 0.728, -8.48], [-6.294, 0.726, -8.478], [-10.07, 1.455, -7.968], [-1.259, 3.635, -7.969], [-3.777, 3.636, -7.969], [-6.295, 3.633, -7.966], [-2.518, 1.456, -7.967], [-5.036, 1.452, -7.966], [-7.552, 1.453, -7.965], [-8.809, 3.636, -7.966], [-10.068, 1.456, -6.424], [-1.257, 3.635, -6.424], [-3.778, 3.637, -6.424], [-6.297, 3.635, -6.422], [-2.518, 1.457, -6.422], [-7.553, 1.453, -6.423], [-8.812, 3.634, -6.422], [-5.039, 1.457, -6.422], [-2.516, 4.362, -5.911], [-1.257, 2.18, -5.91], [-8.809, 2.181, -5.908], [-3.779, 2.182, -5.914], [-10.07, 0.004, -5.909], [-5.038, 4.363, -5.911], [-6.297, 2.182, -5.908], [-7.555, 4.361, -5.909], [-1.257, 2.185, -4.369], [-2.517, 4.361, -4.369], [-8.811, 2.181, -4.367], [0.002, 0.001, -4.368], [-6.295, 2.183, -4.368], [-3.778, 2.183, -4.371], [-7.553, -0.001, -4.369], [-5.038, 0.002, -4.368], [-3.777, 0.728, -3.856], [-5.037, 2.909, -3.854], [-1.258, 0.73, -3.856], [-2.519, 2.907, -3.855], [-8.81, 0.727, -3.854], [0.003, 2.908, -3.853], [-6.297, 0.729, -3.855], [-7.554, 2.908, -3.854], [-3.777, 0.727, -2.313], [-5.036, 2.907, -2.313], [-1.259, 0.727, -2.313], [-2.518, 2.907, -2.313], [-8.812, 0.727, -2.313], [0.0, 2.907, -2.313], [-6.294, 0.727, -2.313], [-7.553, 2.907, -2.313], [-2.518, 1.454, -1.799], [-3.777, 3.634, -1.799], [0.0, 1.454, -1.799], [-1.259, 3.634, -1.799], [-7.553, 1.454, -1.799], [-8.812, 3.634, -1.799], [-5.036, 1.454, -1.799], [-6.294, 3.634, -1.799], [-2.518, 1.454, -0.257], [-3.777, 3.634, -0.257], [0.0, 1.454, -0.257], [-1.259, 3.634, -0.257], [-7.553, 1.454, -0.257], [-8.812, 3.634, -0.257], [-5.036, 1.454, -0.257], [-6.294, 3.634, -0.257], [-1.259, 2.18, 0.257], [-2.518, 4.361, 0.257], [-8.812, 2.18, 0.257], [0.0, 4.361, 0.257], [-6.294, 2.18, 0.257], [-7.553, 4.361, 0.257], [-3.777, 2.18, 0.257], [-5.036, 4.361, 0.257], [-1.259, 2.18, 1.799], [-2.518, 4.361, 1.799], [-8.812, 2.18, 1.799], [0.0, 4.361, 1.799], [-6.294, 2.18, 1.799], [-7.553, 4.361, 1.799], [-3.777, 2.18, 1.799], [-5.036, 4.361, 1.799], [0.0, 2.907, 2.313], [-1.259, 0.727, 2.313], [-7.553, 2.907, 2.313], [-8.812, 0.727, 2.313], [-5.036, 2.907, 2.313], [-6.294, 0.727, 2.313], [-2.518, 2.907, 2.313], [-3.777, 0.727, 2.313], [0.001, 2.905, 3.856], [-1.259, 0.726, 3.857], [-7.554, 2.906, 3.855], [-8.811, 0.726, 3.855], [-5.036, 2.905, 3.857], [-6.294, 0.725, 3.857], [-2.515, 2.906, 3.857], [-3.776, 0.725, 3.858], [-2.518, 1.452, 4.366], [-3.776, 3.633, 4.368], [-1.257, 3.633, 4.369], [-6.295, 3.632, 4.368], [-10.07, 1.451, 4.369], [-5.035, 1.451, 4.368], [-7.553, 1.453, 4.369], [-8.812, 3.634, 4.372], [-2.517, 1.451, 5.908], [-6.295, 3.636, 5.91], [-1.257, 3.632, 5.912], [-10.07, 1.452, 5.911], [-5.037, 1.452, 5.91], [-3.775, 3.635, 5.911], [-7.554, 1.453, 5.911], [-8.813, 3.635, 5.915], [-3.776, 2.179, 6.421], [-6.294, 2.182, 6.424], [-5.035, 4.36, 6.423], [-7.552, 4.361, 6.427], [-2.516, 4.359, 6.426], [-8.813, 2.18, 6.429], [-0.002, 4.36, 6.429], [-1.259, 2.178, 6.426], [-3.776, 2.181, 7.971], [-6.293, 2.184, 7.973], [-5.035, 0.003, 7.972], [-7.553, 0.002, 7.974], [-8.812, 2.182, 7.976], [-0.001, -0.002, 7.977], [-2.518, 4.358, 7.976], [-1.259, 2.178, 7.976], [-5.034, 2.91, 8.455], [-7.553, 2.908, 8.459], [-1.262, 0.724, 8.461], [-6.293, 0.73, 8.458], [-0.002, 2.904, 8.462], [-8.814, 0.727, 8.46], [-2.519, 2.905, 8.46], [-3.775, 0.728, 8.456], [-5.031, 2.907, 9.558], [-7.549, 2.905, 9.562], [-1.266, 0.722, 9.563], [-6.281, 0.729, 9.56], [-0.018, 2.895, 9.565], [-8.815, 0.72, 9.563], [-2.53, 2.906, 9.562], [-3.769, 0.723, 9.559], [-3.978, 1.819, 12.946], [-7.334, 1.819, 12.945], [-9.013, 4.0, 12.945], [-2.299, 3.999, 12.946], [-0.62, 1.819, 12.944], [-5.656, 3.999, 12.944], [-2.301, 1.819, 15.262], [-9.015, 1.819, 15.262], [-0.622, 3.999, 15.262], [-5.658, 1.819, 15.262], [-3.979, 3.999, 15.262], [-7.336, 3.999, 15.262], [-9.015, 3.998, 17.674], [-0.623, 1.818, 17.673], [-2.301, 3.998, 17.674], [-3.98, 1.818, 17.674], [-5.658, 3.998, 17.673], [-7.336, 1.818, 17.674], [-0.623, 3.999, 20.121], [-2.301, 1.818, 20.12], [-3.98, 3.999, 20.12], [-5.658, 1.819, 20.121], [-7.337, 3.999, 20.121], [-9.015, 1.819, 20.12]]}}, {"contact_face": "(110)", "contact_strains_percent": [6.7, -6.7], "area_angstrom2": 38.4, "formula": "C154H14Ta30", "electron_barrier_eV": 4.76, "hole_barrier_eV": 0.54, "interface_energy_J_per_m2": 1.57, "k_mesh": [6, 4, 1], "largest_force_eV_per_angstrom": 0.137, "relaxation_settled": true, "thickest_mixed_layer_angstrom": 0.0, "contact_atoms": 30, "contact_atoms_over_3.6_angstrom_from_the_semiconductors": 30, "structure_from_the_learned_potential": {"lattice_angstrom": [[0.0, 4.361, 0.0], [-8.812, -2.18, 0.0], [-0.445, -0.68, 41.486]], "species": ["Ta", "Ta", "Ta", "Ta", "Ta", "Ta", "Ta", "Ta", "Ta", "Ta", "H", "H", "H", "H", "H", "H", "H", "C", "C", "C", "C", "C", "C", "C", "C", "C", "C", "C", "C", "C", "C", "C", "C", "C", "C", "C", "C", "C", "C", "C", "C", "C", "C", "C", "C", "C", "C", "C", "C", "C", "C", "C", "C", "C", "C", "C", "C", "C", "C", "C", "C", "C", "C", "C", "C", "C", "C", "C", "C", "C", "C", "C", "C", "C", "C", "C", "C", "C", "C", "C", "C", "C", "C", "C", "C", "C", "C", "C", "C", "C", "C", "C", "C", "C", "C", "C", "C", "C", "C", "C", "C", "C", "C", "C", "C", "C", "C", "C", "C", "C", "C", "C", "C", "C", "C", "C", "C", "C", "C", "C", "C", "C", "C", "C", "C", "C", "C", "C", "C", "C", "C", "C", "C", "C", "C", "C", "C", "C", "C", "C", "C", "C", "C", "C", "C", "C", "C", "C", "C", "C", "C", "C", "C", "C", "C", "C", "C", "C", "C", "C", "C", "C", "C", "C", "C", "C", "C", "C", "C", "C", "C", "H", "H", "H", "H", "H", "H", "H", "Ta", "Ta", "Ta", "Ta", "Ta", "Ta", "Ta", "Ta", "Ta", "Ta", "Ta", "Ta", "Ta", "Ta", "Ta", "Ta", "Ta", "Ta", "Ta", "Ta"], "cartesian_positions_angstrom": [[-5.455, 1.058, -17.185], [-0.168, 3.238, -17.185], [-1.93, 1.058, -17.186], [-7.218, -1.123, -17.185], [-3.692, 3.238, -17.186], [-3.687, 1.061, -14.982], [-1.925, 3.242, -14.984], [-5.449, 3.242, -14.984], [-0.162, 1.061, -14.981], [-7.213, 1.061, -14.982], [-3.775, 2.186, -11.61], [-5.035, 0.004, -11.615], [-1.254, 2.178, -11.613], [-7.552, -0.001, -11.616], [0.001, -0.0, -11.614], [-2.519, 0.003, -11.614], [-6.294, 2.182, -11.614], [-3.775, 2.18, -10.509], [-1.258, 2.18, -10.512], [-5.035, 0.0, -10.513], [-7.553, -0.0, -10.514], [-2.517, 0.001, -10.512], [-8.811, -2.18, -10.512], [-6.295, 2.18, -10.513], [-8.811, 0.726, -10.026], [-7.553, -1.454, -10.025], [-6.294, 0.726, -10.027], [-1.257, 0.726, -10.025], [-2.516, 2.908, -10.024], [-5.036, 2.908, -10.028], [-3.776, 0.726, -10.026], [-8.812, 0.731, -8.48], [-2.521, 2.902, -8.477], [-6.292, 0.721, -8.481], [-1.254, 0.725, -8.479], [-7.554, -1.454, -8.48], [-3.777, 0.729, -8.48], [-5.032, 2.907, -8.482], [-2.515, 1.448, -7.962], [-5.037, 1.454, -7.963], [0.001, 1.458, -7.966], [-6.292, -0.732, -7.965], [-3.776, -0.724, -7.964], [-7.55, 1.452, -7.967], [-1.262, 3.632, -7.965], [-8.81, -0.724, -6.424], [-2.518, 1.454, -6.42], [-5.033, 1.454, -6.42], [-6.294, -0.73, -6.424], [-3.777, -0.723, -6.423], [-1.257, 3.633, -6.423], [-7.555, 1.454, -6.424], [-1.258, 2.18, -5.908], [-3.776, 2.184, -5.908], [-7.55, -0.0, -5.91], [-0.0, 0.002, -5.909], [-5.038, -0.0, -5.909], [-2.516, -0.001, -5.909], [-6.295, 2.178, -5.908], [-1.259, 2.181, -4.368], [-3.777, 2.183, -4.369], [-5.035, 0.001, -4.37], [-7.553, 0.002, -4.37], [-8.812, -2.178, -4.37], [-2.517, 0.002, -4.369], [-6.296, 2.181, -4.368], [-5.037, 2.908, -3.855], [-2.518, 2.909, -3.854], [-3.776, 0.728, -3.855], [-8.811, 0.729, -3.855], [-1.259, 0.727, -3.853], [-6.294, 0.727, -3.854], [-7.554, -1.452, -3.855], [-5.036, 2.907, -2.313], [-2.518, 2.907, -2.313], [-3.777, 0.727, -2.313], [-8.812, 0.727, -2.313], [-1.259, 0.727, -2.313], [-6.294, 0.727, -2.313], [-7.553, -1.454, -2.313], [-3.777, -0.727, -1.799], [-1.259, 3.634, -1.799], [-2.518, 1.454, -1.799], [-7.553, 1.454, -1.799], [0.0, 1.454, -1.799], [-5.036, 1.454, -1.799], [-6.294, -0.727, -1.799], [-3.777, -0.727, -0.257], [-1.259, 3.634, -0.257], [-2.518, 1.454, -0.257], [-7.553, 1.454, -0.257], [0.0, 1.454, -0.257], [-5.036, 1.454, -0.257], [-6.294, -0.727, -0.257], [-2.518, 0.0, 0.257], [0.0, 4.361, 0.257], [-1.259, 2.18, 0.257], [-6.294, 2.18, 0.257], [-7.553, 0.0, 0.257], [-3.777, 2.18, 0.257], [-5.036, 0.0, 0.257], [-2.518, 0.0, 1.799], [0.0, 4.361, 1.799], [-1.259, 2.18, 1.799], [-6.294, 2.18, 1.799], [-7.553, 0.0, 1.799], [-3.777, 2.18, 1.799], [-5.036, 0.0, 1.799], [-1.259, 0.727, 2.313], [-7.553, -1.454, 2.313], [-8.812, 0.727, 2.313], [-5.036, 2.907, 2.313], [-6.294, 0.727, 2.313], [-2.518, 2.907, 2.313], [-3.777, 0.727, 2.313], [-1.26, 0.731, 3.856], [-7.559, -1.453, 3.856], [-8.814, 0.728, 3.855], [-5.038, 2.91, 3.855], [-6.296, 0.727, 3.854], [-2.522, 2.911, 3.853], [-3.777, 0.728, 3.854], [-7.554, 1.454, 4.364], [-6.299, -0.726, 4.365], [-1.262, 3.636, 4.363], [-2.52, 1.458, 4.365], [-8.813, -0.724, 4.369], [-5.037, 1.455, 4.365], [-3.779, -0.725, 4.369], [-7.553, 1.451, 5.905], [-6.295, -0.729, 5.904], [-1.263, 3.629, 5.903], [-2.519, 1.449, 5.904], [-3.782, -0.733, 5.908], [-8.812, -0.729, 5.908], [-5.036, 1.452, 5.904], [-1.26, 2.176, 6.412], [-5.037, -0.001, 6.416], [-6.294, 2.178, 6.416], [-8.816, -2.184, 6.412], [-7.554, -0.003, 6.418], [-3.777, 2.175, 6.419], [-2.521, -0.005, 6.416], [-1.254, 2.18, 7.953], [-5.034, -0.003, 7.958], [-3.775, 2.177, 7.961], [-7.553, -0.009, 7.959], [-0.003, -0.005, 7.956], [-6.291, 2.174, 7.958], [-2.521, -0.003, 7.958], [-1.261, 0.726, 8.465], [-6.297, 0.721, 8.472], [-5.035, 2.902, 8.474], [-3.776, 0.724, 8.478], [-2.514, 2.903, 8.466], [0.005, 2.904, 8.472], [-7.553, -1.463, 8.467], [-5.037, 2.904, 10.018], [-1.26, 0.723, 10.012], [-3.778, 0.724, 10.022], [-6.292, 0.725, 10.016], [-2.517, 2.903, 10.012], [-7.558, -1.459, 10.013], [0.003, 2.901, 10.018], [-5.035, 1.452, 10.51], [-2.517, 1.45, 10.499], [-1.256, 3.63, 10.494], [-7.552, 1.45, 10.501], [-6.299, -0.73, 10.496], [-3.776, -0.731, 10.5], [-0.003, 1.449, 10.499], [-5.024, 1.453, 11.612], [-2.511, 1.453, 11.6], [-1.252, 3.629, 11.595], [-7.552, 1.452, 11.603], [-6.306, -0.727, 11.597], [-3.775, -0.728, 11.601], [-8.818, -0.726, 11.6], [-4.149, 2.553, 15.024], [-5.912, 0.373, 15.024], [-0.623, 2.553, 15.026], [-2.386, 0.372, 15.023], [-7.673, -1.807, 15.022], [-7.667, 0.374, 17.222], [-2.38, 2.553, 17.222], [-5.905, -1.807, 17.222], [-4.142, 0.373, 17.222], [-0.618, 0.373, 17.222], [-7.664, -1.809, 19.583], [-0.615, 2.552, 19.583], [-2.377, 0.371, 19.583], [-4.14, 2.552, 19.583], [-5.902, 0.371, 19.583], [-0.613, 0.372, 21.94], [-2.376, 2.552, 21.94], [-4.138, 0.372, 21.94], [-5.901, -1.809, 21.94], [-7.663, 0.372, 21.94]]}, "structure_relaxed_in_r2scan": {"lattice_angstrom": [[0.0, 4.361, 0.0], [-8.812, -2.18, 0.0], [-0.447, -0.683, 41.415]], "species": ["Ta", "Ta", "Ta", "Ta", "Ta", "Ta", "Ta", "Ta", "Ta", "Ta", "H", "H", "H", "H", "H", "H", "H", "C", "C", "C", "C", "C", "C", "C", "C", "C", "C", "C", "C", "C", "C", "C", "C", "C", "C", "C", "C", "C", "C", "C", "C", "C", "C", "C", "C", "C", "C", "C", "C", "C", "C", "C", "C", "C", "C", "C", "C", "C", "C", "C", "C", "C", "C", "C", "C", "C", "C", "C", "C", "C", "C", "C", "C", "C", "C", "C", "C", "C", "C", "C", "C", "C", "C", "C", "C", "C", "C", "C", "C", "C", "C", "C", "C", "C", "C", "C", "C", "C", "C", "C", "C", "C", "C", "C", "C", "C", "C", "C", "C", "C", "C", "C", "C", "C", "C", "C", "C", "C", "C", "C", "C", "C", "C", "C", "C", "C", "C", "C", "C", "C", "C", "C", "C", "C", "C", "C", "C", "C", "C", "C", "C", "C", "C", "C", "C", "C", "C", "C", "C", "C", "C", "C", "C", "C", "C", "C", "C", "C", "C", "C", "C", "C", "C", "C", "C", "C", "C", "C", "C", "C", "C", "H", "H", "H", "H", "H", "H", "H", "Ta", "Ta", "Ta", "Ta", "Ta", "Ta", "Ta", "Ta", "Ta", "Ta", "Ta", "Ta", "Ta", "Ta", "Ta", "Ta", "Ta", "Ta", "Ta", "Ta"], "cartesian_positions_angstrom": [[-5.454, 1.059, -17.154], [-0.166, 3.24, -17.154], [-1.929, 1.059, -17.154], [-7.216, -1.121, -17.154], [-3.691, 3.24, -17.154], [-3.688, 1.063, -14.935], [-1.925, 3.243, -14.936], [-5.45, 3.243, -14.936], [-0.163, 1.062, -14.934], [-7.213, 1.062, -14.934], [-3.778, 2.182, -11.622], [-5.035, 0.001, -11.619], [-1.261, 2.181, -11.621], [-7.553, -0.0, -11.62], [-0.001, -0.001, -11.621], [-2.518, 0.001, -11.619], [-6.294, 2.181, -11.62], [-3.777, 2.18, -10.517], [-1.259, 2.181, -10.516], [-5.035, -0.0, -10.515], [-7.553, 0.001, -10.515], [-2.518, -0.0, -10.515], [-8.813, -2.179, -10.516], [-6.294, 2.181, -10.515], [-8.813, 0.728, -10.031], [-7.554, -1.453, -10.031], [-6.294, 0.728, -10.03], [-1.26, 0.728, -10.031], [-2.519, 2.907, -10.031], [-5.035, 2.907, -10.03], [-3.777, 0.727, -10.03], [-8.812, 0.725, -8.48], [-2.517, 2.909, -8.48], [-6.295, 0.728, -8.479], [-1.26, 0.727, -8.48], [-7.553, -1.453, -8.48], [-3.776, 0.726, -8.479], [-5.037, 2.908, -8.479], [-2.519, 1.455, -7.969], [-5.035, 1.454, -7.968], [-0.001, 1.452, -7.967], [-6.296, -0.725, -7.967], [-3.777, -0.728, -7.968], [-7.555, 1.454, -7.967], [-1.258, 3.634, -7.967], [-8.812, -0.728, -6.424], [-2.518, 1.453, -6.425], [-5.036, 1.454, -6.425], [-6.294, -0.725, -6.424], [-3.777, -0.728, -6.424], [-1.26, 3.634, -6.424], [-7.553, 1.454, -6.424], [-1.259, 2.181, -5.912], [-3.777, 2.18, -5.912], [-7.554, 0.0, -5.911], [-0.0, -0.001, -5.911], [-5.035, 0.001, -5.911], [-2.519, 0.0, -5.911], [-6.295, 2.182, -5.911], [-1.259, 2.18, -4.368], [-3.777, 2.18, -4.368], [-5.036, 0.0, -4.368], [-7.553, 0.0, -4.368], [-8.812, -2.18, -4.368], [-2.518, -0.0, -4.368], [-6.294, 2.181, -4.368], [-5.036, 2.908, -3.855], [-2.518, 2.907, -3.855], [-3.777, 0.727, -3.855], [-8.813, 0.727, -3.855], [-1.26, 0.727, -3.855], [-6.295, 0.728, -3.855], [-7.554, -1.453, -3.855], [-5.036, 2.907, -2.313], [-2.518, 2.907, -2.313], [-3.777, 0.727, -2.313], [-8.812, 0.727, -2.313], [-1.259, 0.727, -2.313], [-6.294, 0.727, -2.313], [-7.553, -1.454, -2.313], [-3.777, -0.727, -1.799], [-1.259, 3.634, -1.799], [-2.518, 1.454, -1.799], [-7.553, 1.454, -1.799], [0.0, 1.454, -1.799], [-5.036, 1.454, -1.799], [-6.294, -0.727, -1.799], [-3.777, -0.727, -0.257], [-1.259, 3.634, -0.257], [-2.518, 1.454, -0.257], [-7.553, 1.454, -0.257], [0.0, 1.454, -0.257], [-5.036, 1.454, -0.257], [-6.294, -0.727, -0.257], [-2.518, 0.0, 0.257], [0.0, 4.361, 0.257], [-1.259, 2.18, 0.257], [-6.294, 2.18, 0.257], [-7.553, 0.0, 0.257], [-3.777, 2.18, 0.257], [-5.036, 0.0, 0.257], [-2.518, 0.0, 1.799], [0.0, 4.361, 1.799], [-1.259, 2.18, 1.799], [-6.294, 2.18, 1.799], [-7.553, 0.0, 1.799], [-3.777, 2.18, 1.799], [-5.036, 0.0, 1.799], [-1.259, 0.727, 2.313], [-7.553, -1.454, 2.313], [-8.812, 0.727, 2.313], [-5.036, 2.907, 2.313], [-6.294, 0.727, 2.313], [-2.518, 2.907, 2.313], [-3.777, 0.727, 2.313], [-1.259, 0.726, 3.855], [-7.552, -1.453, 3.855], [-8.812, 0.727, 3.855], [-5.035, 2.906, 3.855], [-6.294, 0.727, 3.855], [-2.517, 2.906, 3.855], [-3.776, 0.727, 3.855], [-7.554, 1.454, 4.368], [-6.293, -0.726, 4.368], [-1.259, 3.634, 4.368], [-2.518, 1.453, 4.368], [-8.812, -0.727, 4.367], [-5.036, 1.454, 4.368], [-3.776, -0.727, 4.366], [-7.553, 1.452, 5.911], [-6.294, -0.728, 5.911], [-1.258, 3.634, 5.911], [-2.517, 1.454, 5.911], [-3.775, -0.727, 5.91], [-8.812, -0.728, 5.91], [-5.035, 1.452, 5.911], [-1.258, 2.18, 6.424], [-5.035, -0.002, 6.423], [-6.294, 2.18, 6.422], [-8.811, -2.18, 6.423], [-7.554, -0.001, 6.423], [-3.777, 2.181, 6.421], [-2.517, 0.0, 6.423], [-1.26, 2.179, 7.967], [-5.035, -0.001, 7.966], [-3.776, 2.179, 7.965], [-7.552, 0.002, 7.966], [0.002, -0.001, 7.966], [-6.295, 2.18, 7.966], [-2.516, -0.002, 7.966], [-1.258, 0.725, 8.479], [-6.293, 0.728, 8.478], [-5.035, 2.906, 8.477], [-3.776, 0.726, 8.476], [-2.519, 2.906, 8.479], [-0.001, 2.906, 8.477], [-7.553, -1.452, 8.478], [-5.035, 2.905, 10.028], [-1.258, 0.726, 10.03], [-3.776, 0.725, 10.028], [-6.295, 0.725, 10.029], [-2.518, 2.906, 10.03], [-7.552, -1.454, 10.029], [-0.001, 2.907, 10.028], [-5.036, 1.452, 10.511], [-2.518, 1.452, 10.514], [-1.26, 3.634, 10.515], [-7.554, 1.453, 10.513], [-6.293, -0.728, 10.514], [-3.777, -0.728, 10.514], [0.002, 1.453, 10.513], [-5.038, 1.451, 11.616], [-2.519, 1.453, 11.618], [-1.26, 3.634, 11.62], [-7.553, 1.45, 11.618], [-6.291, -0.73, 11.618], [-3.777, -0.727, 11.618], [-8.81, -0.729, 11.618], [-4.147, 2.553, 14.972], [-5.91, 0.372, 14.972], [-0.622, 2.553, 14.972], [-2.384, 0.372, 14.971], [-7.672, -1.808, 14.971], [-7.668, 0.373, 17.189], [-2.38, 2.552, 17.188], [-5.905, -1.808, 17.188], [-4.143, 0.372, 17.188], [-0.618, 0.372, 17.188], [-7.665, -1.81, 19.553], [-0.616, 2.551, 19.553], [-2.378, 0.371, 19.553], [-4.14, 2.551, 19.553], [-5.903, 0.371, 19.552], [-0.614, 0.371, 21.898], [-2.377, 2.552, 21.898], [-4.139, 0.371, 21.898], [-5.902, -1.809, 21.898], [-7.664, 0.371, 21.898]]}}], "notes_on_the_results": {"notes": ["at hole barriers under 0.59 eV the Fermi level is inside r²SCAN's own valence band, whose holes may hold the barrier up"]}, "run_times": ["structure search with the learned potential PET-MAD, 4 runs (198 to 238 atoms): 1,071 to 1,877 s each on 16 vCPUs (AMD EPYC, Intel Xeon).", "r²SCAN relaxation in our DFT code, 3 runs (198 to 234 atoms): 232 to 704 s each on 16 vCPUs (AMD EPYC).", "r²SCAN single point in our DFT code, 3 runs (198 to 234 atoms): 620 to 687 s each on 16 vCPUs (AMD EPYC, Intel Xeon)."]}